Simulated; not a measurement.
{"material": "amorphous SiO₂/largely crystalline HfO₂ with an oxide layer of 75% B and 25% Ba", "family": "dipole layers between amorphous silica and largely crystalline hafnia", "design": {"dopant": "B", "codopant": "Ba", "share": 25}, "added_cations_1e14_per_cm2": {"B": 5.44, "Ba": 1.81}, "method": "Learned potentials made this structure. NEP89 quenched the two films, and PET-MAD relaxed them, and then, with every mass set to 25 u, melted the middle of the stack at 5000 K, held it at 3200 K for 4.5 ps, cooled it to 1400 K in 9 ps and then to 100 K, and relaxed it. r²SCAN at 500 eV (PAW, Γ point, dipole correction) then relaxed it for up to 12 steps, towards 0.12 eV/Å. Atoms tagged 0 stayed where the potentials put them, and those tagged 2 moved as one body. The undoped stacks' and crystalline oxides' values were calculated beforehand in the DFT code, with the same PAW files. A threshold shift is the vacuum step of a blank, which is the same stack with a layer of HfO₂, less this stack's.", "check_against_measurements": "This method missed its check: for six elements, differences between mean shifts were 0.32 V off, where 0.25 was allowed and predicting no change gives 0.44. That supports a large change's direction, and not its size. The other quantities are unchecked. No measured shift was compared for B. No measured shift was compared for Ba.", "limits": "There is no silicon channel, gate metal or fixed charge, and the layer was put at the interface by hand. The potentials have no explicit long-range electrostatics. PET-MAD's energies favour large dipoles more than r²SCAN's do, so it probably exaggerates differences between layers. The slab's free faces can set its gap. The melt's height is fixed by an assumed volume for each oxide, which the added thickness mostly repeats.", "note": "This is one small glass. Its step scatters from glass to glass by 0.6 to 1.2 V, depending on the layer, so only the mean of many is a prediction. A state's shares are as the DFT code divides it among the atoms, and another division would give other shares.", "zero_of_the_shifts": "The blank only adds HfO₂ to HfO₂, which should shift nothing, yet its vacuum step lies 0.26 ± 0.05 V from that of the stack with no layer, for an unknown cause. So the zero of these shifts is unsure by about that much, and those from the blank were mostly more negative than the measured ones.", "threshold_shift_of_all_cells_V": {"mean": -0.662, "standard_error": 0.083, "cells": 128, "mean_from_the_stack_with_no_layer": -0.397}, "r2SCAN": {"vacuum_step_hafnia_less_silica_eV": -3.04, "slab_gap_eV": 2.688, "highest_filled_state_shares": {"Si": 0.04, "O": 0.94, "Hf": 0.0, "B": 0.0, "Ba": 0.01}, "lowest_empty_state_shares": {"Si": 0.0, "O": 0.41, "Hf": 0.59, "B": 0.0, "Ba": 0.0}, "threshold_shift_V": 1.108, "largest_force_left_eV_per_angstrom": 0.442, "dopants": {"B": {"effective_coordination_number": 3.1, "oxygen_bond_angstrom": 1.392, "share_of_its_oxygens_on_Si": 0.28, "share_of_its_oxygens_on_Hf": 0.61}, "Ba": {"effective_coordination_number": 4.38, "oxygen_bond_angstrom": 2.653, "share_of_its_oxygens_on_Si": 0.78, "share_of_its_oxygens_on_Hf": 0.11}}, "Si_O_Si_bridges": 41, "oxygens_on_one_Si": 14, "O_O_bonds": 0}, "structure_from_the_learned_potentials": {"cell_angstrom": [10.5, 10.5, 29.0], "elements": "Si O O O O Si Si O O O Si O Si O O Si Si O Si Si O O O O O O O Si O O Si O O O O O O O Si O Si Si O O Si O Si O O O O Si O O O O Si O O O Si O O Si O O Si O O Si Si Si O Hf Hf O O O O O O O O Hf O Hf O O O O O Hf O Hf O Hf O O O O O Hf Hf O O Hf Hf O O O O O Hf Hf O O O O Hf Hf O O O O Hf Hf O O O O Hf Hf O O Hf Hf O Hf Hf O O O Hf O O O O B O B Ba O Ba B B O O O O O O B B", "tags": "0000010110110111001010101011001011000011011001010110110111100001101001002212221211111122212121211221211122121112221111221221121112222221122122111111111111111111111", "positions_angstrom": [[2.89, 8.423, 5.841], [7.888, 6.806, 6.189], [8.286, 2.009, 7.167], [9.665, 8.575, 5.693], [4.387, 8.602, 5.265], [0.294, 0.856, 15.299], [6.776, 9.222, 8.722], [4.296, 3.904, 9.555], [0.471, 5.032, 12.958], [8.072, 8.752, 7.858], [0.41, 10.491, 12.488], [0.057, 5.97, 10.494], [1.938, 3.24, 6.908], [7.16, 0.168, 9.29], [2.581, 6.642, 14.76], [9.317, 5.041, 9.914], [1.843, 8.073, 8.382], [3.144, 2.26, 6.428], [7.277, 8.411, 15.817], [1.388, 6.0, 6.383], [5.866, 2.106, 10.613], [4.971, 0.527, 5.676], [1.74, 9.61, 12.198], [1.742, 9.541, 5.484], [9.96, 3.479, 9.952], [8.966, 5.626, 8.377], [8.061, 5.096, 10.844], [8.342, 2.718, 15.978], [0.643, 9.047, 7.841], [0.4, 2.81, 6.604], [9.861, 1.87, 10.163], [2.182, 4.626, 6.145], [4.093, 8.862, 11.565], [6.794, 6.776, 18.841], [7.006, 9.18, 5.43], [5.868, 2.868, 6.12], [1.496, 6.551, 7.914], [10.315, 5.756, 6.085], [2.533, 8.414, 11.452], [6.216, 8.35, 9.967], [8.16, 8.385, 6.264], [6.975, 0.904, 10.698], [8.396, 1.611, 10.874], [10.125, 0.452, 6.213], [8.85, 5.644, 6.754], [2.81, 2.079, 10.693], [0.329, 9.528, 6.303], [2.136, 8.358, 9.897], [4.987, 1.571, 8.179], [0.87, 0.911, 13.776], [2.074, 6.973, 12.018], [9.874, 1.693, 7.185], [0.226, 1.004, 11.247], [6.311, 10.333, 11.745], [2.157, 7.042, 5.405], [6.223, 7.679, 12.542], [5.756, 8.758, 11.525], [2.266, 4.644, 10.963], [7.572, 6.904, 16.363], [5.635, 9.435, 7.595], [4.702, 1.822, 6.587], [6.578, 3.609, 8.481], [3.113, 8.473, 7.458], [1.179, 5.653, 11.62], [0.046, 9.751, 15.554], [1.97, 3.516, 8.493], [2.725, 3.458, 9.945], [10.328, 1.296, 8.67], [8.047, 4.34, 6.29], [5.392, 2.774, 9.204], [7.188, 3.207, 7.012], [5.518, 9.542, 5.982], [3.546, 2.152, 21.907], [0.045, 0.682, 23.3], [9.942, 5.503, 14.554], [7.041, 2.152, 21.911], [5.29, 4.639, 23.677], [5.296, 7.08, 23.728], [4.804, 8.56, 20.058], [5.297, 9.889, 23.673], [10.106, 1.47, 19.089], [3.233, 3.593, 14.703], [0.61, 9.622, 17.807], [3.287, 7.643, 18.987], [9.14, 8.883, 19.842], [0.265, 4.974, 19.67], [0.042, 4.68, 21.72], [0.04, 7.403, 21.914], [0.05, 9.931, 21.716], [0.71, 5.106, 15.959], [1.798, 9.886, 23.671], [6.476, 0.752, 17.121], [3.543, 4.68, 21.721], [3.556, 4.421, 19.571], [0.043, 2.154, 21.914], [5.752, 6.068, 17.039], [1.83, 8.68, 20.105], [3.543, 7.401, 21.917], [8.791, 4.639, 23.675], [8.694, 3.403, 19.888], [7.048, 7.399, 21.908], [1.454, 2.249, 18.187], [2.64, 4.977, 15.975], [1.939, 5.979, 19.366], [1.797, 1.828, 23.723], [3.546, 0.682, 23.298], [4.0, 10.408, 19.601], [8.789, 7.084, 23.735], [4.887, 5.001, 15.542], [9.889, 7.862, 16.897], [5.401, 0.985, 18.724], [3.549, 9.926, 21.716], [7.044, 5.933, 23.304], [8.792, 3.269, 22.202], [2.162, 0.839, 19.434], [4.507, 5.955, 18.807], [2.87, 3.722, 17.74], [5.362, 3.69, 20.078], [7.042, 0.684, 23.302], [8.793, 8.519, 22.199], [3.516, 9.348, 18.05], [1.791, 4.636, 23.676], [8.797, 9.892, 23.668], [9.104, 5.993, 19.322], [7.111, 4.833, 19.536], [1.793, 8.517, 22.199], [6.589, 4.446, 17.703], [10.383, 3.611, 18.209], [6.848, 2.126, 15.768], [5.291, 1.832, 23.73], [5.292, 3.271, 22.202], [5.296, 8.517, 22.201], [1.787, 7.078, 23.729], [7.044, 9.929, 21.719], [0.039, 5.932, 23.305], [8.516, 7.699, 18.39], [1.294, 1.548, 16.36], [1.794, 3.27, 22.2], [3.54, 5.931, 23.307], [5.114, 10.494, 15.877], [8.791, 1.832, 23.729], [7.044, 4.677, 21.72], [0.35, 10.106, 19.656], [5.284, 3.66, 13.504], [3.457, 6.918, 16.868], [7.501, 9.422, 17.135], [9.574, 7.366, 13.978], [4.678, 9.231, 15.707], [5.63, 8.188, 15.778], [9.309, 2.651, 18.728], [3.77, 1.49, 12.838], [9.382, 1.635, 15.336], [5.852, 5.355, 11.628], [3.126, 7.509, 15.593], [4.566, 4.036, 14.528], [9.645, 9.548, 12.892], [8.64, 4.154, 15.317], [3.431, 8.831, 15.336], [1.748, 3.447, 20.09], [7.993, 9.033, 14.537], [8.376, 2.352, 17.648], [0.033, 9.048, 16.734], [9.122, 8.627, 13.8]]}, "structure_after_r2SCAN": {"cell_angstrom": [10.5, 10.5, 29.0], "elements": "Si O O O O Si Si O O O Si O Si O O Si Si O Si Si O O O O O O O Si O O Si O O O O O O O Si O Si Si O O Si O Si O O O O Si O O O O Si O O O Si O O Si O O Si O O Si Si Si O Hf Hf O O O O O O O O Hf O Hf O O O O O Hf O Hf O Hf O O O O O Hf Hf O O Hf Hf O O O O O Hf Hf O O O O Hf Hf O O O O Hf Hf O O O O Hf Hf O O Hf Hf O Hf Hf O O O Hf O O O O B O B Ba O Ba B B O O O O O O B B", "tags": "0000010110110111001010101011001011000011011001010110110111100001101001002212221211111122212121211221211122121112221111221221121112222221122122111111111111111111111", "positions_angstrom": [[2.89, 8.423, 5.841], [7.888, 6.806, 6.189], [8.286, 2.009, 7.167], [9.665, 8.575, 5.693], [4.387, 8.602, 5.265], [0.767, 1.405, 15.012], [6.776, 9.222, 8.722], [4.321, 3.957, 9.516], [0.617, 5.437, 12.943], [8.072, 8.752, 7.858], [0.704, 10.779, 12.323], [0.235, 6.036, 10.373], [1.938, 3.24, 6.908], [7.168, 0.183, 9.27], [2.906, 7.376, 14.336], [9.422, 5.141, 9.895], [1.843, 8.073, 8.382], [3.144, 2.26, 6.428], [7.499, 8.919, 15.598], [1.388, 6.0, 6.383], [5.976, 2.163, 10.596], [4.971, 0.527, 5.676], [1.755, 9.574, 12.145], [1.742, 9.541, 5.484], [9.96, 3.564, 9.878], [8.966, 5.626, 8.377], [8.272, 5.298, 10.947], [8.844, 3.258, 15.663], [0.643, 9.047, 7.841], [0.4, 2.81, 6.604], [9.931, 1.971, 10.108], [2.182, 4.626, 6.145], [4.184, 9.003, 11.532], [7.33, 7.129, 18.473], [7.006, 9.18, 5.43], [5.868, 2.868, 6.12], [1.496, 6.551, 7.914], [10.315, 5.756, 6.085], [2.661, 8.482, 11.373], [6.265, 8.375, 10.008], [8.16, 8.385, 6.264], [7.077, 0.947, 10.663], [8.521, 1.595, 10.86], [10.125, 0.452, 6.213], [8.85, 5.644, 6.754], [3.083, 2.02, 10.594], [0.329, 9.528, 6.303], [2.185, 8.496, 9.851], [4.987, 1.571, 8.179], [1.382, 1.182, 13.53], [2.409, 6.933, 11.759], [9.874, 1.693, 7.185], [0.503, 1.303, 11.122], [6.424, 10.412, 11.756], [2.157, 7.042, 5.405], [6.295, 7.787, 12.594], [5.832, 8.855, 11.561], [2.229, 4.464, 11.017], [8.007, 7.408, 15.94], [5.635, 9.435, 7.595], [4.702, 1.822, 6.587], [6.578, 3.609, 8.481], [3.113, 8.473, 7.458], [1.338, 5.719, 11.508], [0.185, 10.432, 15.44], [1.97, 3.516, 8.493], [2.783, 3.407, 9.912], [10.328, 1.296, 8.67], [8.047, 4.34, 6.29], [5.386, 2.774, 9.199], [7.188, 3.207, 7.012], [5.518, 9.542, 5.982], [4.192, 2.733, 21.497], [0.691, 1.262, 22.89], [10.12, 6.175, 14.431], [7.688, 2.732, 21.501], [5.937, 5.22, 23.267], [5.943, 7.661, 23.318], [5.415, 9.115, 19.622], [5.944, 10.469, 23.263], [10.719, 1.945, 18.682], [3.39, 4.287, 14.33], [1.301, 9.954, 17.441], [3.817, 8.226, 18.498], [9.737, 9.403, 19.482], [0.859, 5.498, 19.248], [0.689, 5.26, 21.31], [0.686, 7.984, 21.504], [0.697, 10.511, 21.306], [0.969, 5.875, 15.811], [2.444, 10.466, 23.261], [7.026, 1.266, 16.823], [4.189, 5.261, 21.311], [4.117, 5.038, 19.12], [0.69, 2.735, 21.504], [6.346, 6.359, 16.588], [2.506, 9.284, 19.712], [4.19, 7.981, 21.507], [9.438, 5.22, 23.265], [9.364, 3.897, 19.519], [7.694, 7.979, 21.498], [2.086, 2.795, 17.778], [2.872, 5.735, 15.565], [2.538, 6.547, 19.11], [2.444, 2.408, 23.313], [4.192, 1.262, 22.888], [4.606, 10.953, 19.214], [9.436, 7.664, 23.324], [5.152, 5.541, 15.219], [10.299, 8.382, 16.603], [5.98, 1.61, 18.432], [4.196, 10.506, 21.306], [7.69, 6.514, 22.894], [9.438, 3.85, 21.792], [2.767, 1.368, 19.015], [4.956, 6.532, 18.114], [3.347, 4.343, 17.327], [5.938, 4.344, 19.688], [7.689, 1.264, 22.892], [9.439, 9.1, 21.789], [4.212, 9.949, 17.579], [2.437, 5.216, 23.266], [9.444, 10.473, 23.257], [9.698, 6.515, 18.956], [7.75, 5.273, 19.144], [2.439, 9.097, 21.789], [7.125, 4.781, 17.348], [10.973, 4.09, 17.808], [7.438, 2.52, 15.392], [5.938, 2.413, 23.32], [5.939, 3.852, 21.792], [5.943, 9.098, 21.79], [2.434, 7.658, 23.319], [7.69, 10.51, 21.309], [0.685, 6.512, 22.895], [8.981, 8.225, 18.091], [1.887, 1.973, 16.022], [2.441, 3.85, 21.79], [4.187, 6.512, 22.897], [5.606, 11.016, 15.674], [9.438, 2.412, 23.319], [7.691, 5.257, 21.31], [0.975, 10.626, 19.23], [5.535, 3.993, 13.326], [3.299, 7.681, 16.556], [7.916, 9.874, 16.921], [9.762, 7.981, 13.71], [4.974, 9.799, 15.733], [5.875, 8.662, 15.855], [9.933, 3.126, 18.338], [4.145, 1.722, 12.796], [10.055, 2.456, 14.941], [5.975, 5.575, 11.284], [3.311, 8.247, 15.264], [4.767, 4.543, 14.228], [9.766, 10.193, 12.783], [8.887, 4.783, 15.173], [3.8, 9.521, 15.065], [2.377, 3.992, 19.69], [8.081, 9.58, 14.283], [8.952, 2.814, 17.309], [0.452, 9.571, 16.464], [9.244, 9.215, 13.582]]}, "run_times": ["melt and quench of 2 cells with the learned potential PET-MAD, 64 runs (163 atoms): 2,264 to 5,945 s each on 4 vCPUs (AMD EPYC, Intel Xeon).", "r²SCAN relaxation, 128 runs (163 atoms): 100 to 1,123 s each on 16 vCPUs (AMD EPYC, Intel Xeon).", "HSE06 single point, 4 runs (163 atoms): 363 to 443 s each on 16 vCPUs (AMD EPYC)."]}